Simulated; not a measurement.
{"formula": "Ba3TiSn2O9", "space_group": "P-3m1", "property": "electronic permittivity and Born charges", "method": {"name": "HSE06 perturbation theory, with the ions held, on the structure from r²SCAN", "program": "dft", "known_error": "In our tests of HSE06 on 19 crystals without moments, the electronic permittivity was typically 2% from the measured one, and at worst 35% too low."}, "notes": ["The indices and the reflectance, at normal incidence, hold well below the gap and above the vibrations, and the polarisability is by Clausius and Mossotti's relation. A single permittivity is a mean over directions, and the single index and the reflectance follow from the mean electronic permittivity. The principal indices are listed lowest first, and the birefringence is their spread.", "Tensors have x along a and y in the plane of a and b, and a Born tensor is that of the atom at its site's listed position, with a row for each direction of the field. An element's sites are numbered in the structure's order.", "The structure's stability wasn't tested in HSE06.", "The values leave out spin–orbit coupling.", "The remaining notes are on the crystal's structure and ground state.", "In a wide-gap oxide of Ti, V, Nb, Ta, Mo or W, the gap in r²SCAN is typically 0 to 15% below the measured edge of absorption, by our tests."], "values": {"electronic_permittivity": 4.41, "refractive_index": 2.1, "principal_refractive_indices": [2.097, 2.103, 2.103], "birefringence": 0.006, "reflectance_below_the_gap": 0.126, "electronic_polarisability_Å3_per_formula_unit": 26.0, "electronic_permittivity_tensor": [[4.42, 0, 0], [0, 4.42, 0], [0, 0, 4.4]], "born_charges_e": [{"site": "Ba1", "mean": 2.78, "tensor": [[2.65, 0, 0], [0, 2.65, 0], [0, 0, 3.04]]}, {"site": "Ba2", "mean": 2.74, "tensor": [[2.81, 0, 0], [0, 2.81, 0], [0, 0, 2.61]]}, {"site": "Ti", "mean": 5.95, "tensor": [[6.09, 0, 0], [0, 6.09, 0], [0, 0, 5.68]]}, {"site": "Sn", "mean": 4.82, "tensor": [[4.79, 0, 0], [0, 4.79, 0], [0, 0, 4.9]]}, {"site": "O1", "mean": -2.47, "tensor": [[-2.06, 0, 0], [0, -2.77, -0.53], [0, -0.68, -2.57]]}, {"site": "O2", "mean": -2.74, "tensor": [[-3.19, 0.71, -0.98], [0.71, -2.37, 0.57], [-0.9, 0.52, -2.67]]}]}, "structure": {"cell": {"a": 5.777, "c": 7.077}, "sites": [["Ba", "1a", 0, 0, 0], ["Ba", "2d", "1/3", "2/3", 0.3347], ["Ti", "1b", 0, 0, 0.5], ["Sn", "2d", "1/3", "2/3", 0.829], ["O", "3e", 0.5, 0, 0], ["O", "6i", 0.1626, 0.8374, 0.6613]], "relaxed_in": "r²SCAN", "starting_structure": "a calculated one from the Alexandria database"}, "ground_state": {"method": "r²SCAN", "program": "dft", "energy_above_hull_meV_per_atom": 0, "magnetic_order": "none"}, "run_times": {"this_property": ["HSE06 single point (15 atoms, 18 k-points): 10 s on 16 vCPUs (AMD EPYC).", "HSE06 DFPT permittivity and Born charges with their ground state (15 atoms, 18 k-points, further k-points of its own for the field's response): 53 s on 16 vCPUs (AMD EPYC).", "Together these used 17 vCPU-minutes."]}}